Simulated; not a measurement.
{"material": "amorphous Al₅₀Si₅₀ oxynitride with 38% N", "nominal_atomic_percent": {"Al": 20.24, "N": 22.62, "O": 36.9, "Si": 20.24}, "how_its_cells_were_made": "The learned potential PET-MAD-S 1.6 cooled 6 melts of about 100 atoms (starting temperature 3800 to 4200 K) at 83 to 92 K/ps, with its pressure corrected to DFT's, to 45% of their starting temperature, and then to 300 K in a few ps. VASP, in r²SCAN+rVV10 without spin, then relaxed each glass's atoms and volume at 0 K. Springs kept the hot anions from pairing. So fast a quench leaves more disorder than a real glass has, and the composition may really crystallise or unmix.", "cells": 6, "density": {"method": "The volume that VASP's r²SCAN+rVV10 gave after the learned potential's quench.", "known_error": "It was 4% from the measured density (root mean square) in 45 oxide glasses and dense films.", "g_per_cm3": 2.92}, "thermal_conductivity": {"method": "Calculated by the harmonic theory of Allen and Feldman, in r²SCAN+rVV10 without spin, by our plane-wave PAW DFT code. That relaxed each cell's atoms again at its volume, to 0.003 eV/Å, and found its force constants by perturbation theory, at 500 eV and Γ. They were interpolated to 4×4×4 wavevectors, with the long-ranged forces of the Born charges. A mode's diffusivity sums its couplings to the others by the heat flux, and we gave that sum's delta function a Gaussian's standard deviation of 1.6 to 1.7 meV, which is four spacings of the lower half of the modes. The modes have Bose–Einstein statistics, and the structure is frozen at every temperature. Anharmonicity, the long free paths of sound waves, any electrons' heat and a film's interfaces are left out.", "known_error": "It usually reads low, and it failed its check on films. For about 55 bulk oxide glasses at room temperature, it gave a median 0.8 of the measured value, and 0.65 to 1.1 for eight in ten. About a quarter of those were measured as diffusivities, which we multiplied by our own heat capacities. For 19 oxide and nitride films the median was 0.8 too, but that range was 0.5 to 1.6, and it predicted the changes between one laboratory's films no better than assuming none. In–Zn and In–Ga–Zn oxides read 0.45 to 0.75, and no oxide of Hf or Zr could be checked. Other temperatures are nearly unchecked, and the cold values can be much lower still, as Si₃N₄'s was at 100 K.", "numerical_tests": "In tests on three to fourteen oxide cells each, other k-points, a higher cutoff or HSE06 moved the value at 300 K by under 2%. Twice the atoms moved Al₂O₃'s by 2%, and SiO₂'s by −1 ± 8%. VASP's force constants, with our own sum, agreed within 3% in two cells.", "cautions": ["Some of these results are doubtful; see the notes after them."], "at_300_k_w_per_m_k": 1.27, "its_standard_error_over_the_cells": 0.02, "by_cell_at_300_k_w_per_m_k": {"1": 1.19, "2": 1.3, "3": 1.22, "4": 1.29, "5": 1.27, "6": 1.33}, "thermal_diffusivity_at_300_k_mm2_per_s": 0.585, "by_temperature_w_per_m_k": {"100 K": 0.501, "150 K": 0.783, "200 K": 0.995, "250 K": 1.15, "300 K": 1.27, "400 K": 1.42, "500 K": 1.51, "600 K": 1.57}, "notes_on_the_results": {"cautions": ["In cells 3, 4, 5 and 6, halving or doubling the Gaussian changes the value at 100 K by 10 to 15%."]}}, "minimum_thermal_conductivity": {"method": "Cahill and Pohl's formula, for comparison, with the speeds of sound from Voigt's averages of VASP's r²SCAN+rVV10 elastic constants. For those a learned potential proposed how the ions follow a strain.", "known_error": "For about 75 oxides and nitrides, the value at 300 K was a median 1.0 times the measured one, and 0.7 to 1.6 for eight in ten. Such cells' Young's moduli average about a fifth under the measured ones, so the speeds are probably a tenth low.", "longitudinal_and_transverse_speeds_km_per_s": [8.47, 4.74], "at_300_k_w_per_m_k": 1.4, "at_high_temperature_w_per_m_k": 2.0}, "thermodynamics": {"method": "Our harmonic sums over the same r²SCAN+rVV10 modes of our DFT code, at constant volume.", "known_error": "They weren't checked against measurements. They leave out anharmonicity, expansion, the glass transition and the configurational entropy.", "heat_capacity_j_per_g_k": {"100 K": 0.21, "150 K": 0.372, "200 K": 0.517, "250 K": 0.64, "300 K": 0.741, "400 K": 0.889, "500 K": 0.985, "600 K": 1.05}, "vibrational_entropy_at_300_k_j_per_k_and_mole_of_atoms": 12.2, "zero_point_energy_mev_per_atom": 101.0}, "vibrations": {"method": "Our sums over the same harmonic r²SCAN+rVV10 modes and Allen–Feldman diffusivities of our DFT code, with the cells pooled. A participation ratio is 1 where all atoms share a mode's energy equally.", "known_error": "They weren't checked against measurements. In four cells of various glasses, VASP's wavenumbers agreed within about 5 cm⁻¹ (root mean square). So small a cell describes the lowest band poorly, and overstates a localised mode's participation ratio.", "columns": ["per cent of the modes", "their mean diffusivity in mm²/s", "per cent of the conductivity at 300 K", "their mean participation ratio at Γ", "per cent of the infrared intensity at Γ, by the Born charges of every cell"], "by_wavenumber_per_cm": {"0 to 100": [2.0, 1.557, 8.7, 0.3, 0.2], "100 to 200": [10.0, 0.819, 22.2, 0.47, 1.0], "200 to 300": [13.5, 0.694, 23.7, 0.47, 2.9], "300 to 400": [13.7, 0.607, 18.8, 0.48, 5.3], "400 to 500": [11.4, 0.496, 11.1, 0.48, 8.4], "500 to 600": [9.7, 0.411, 6.6, 0.41, 7.8], "600 to 700": [9.2, 0.334, 4.2, 0.37, 11.0], "700 to 800": [8.3, 0.221, 2.0, 0.26, 15.3], "800 to 900": [6.9, 0.215, 1.2, 0.19, 16.4], "900 to 1000": [6.2, 0.179, 0.7, 0.14, 13.7], "1000 to 1100": [5.6, 0.229, 0.6, 0.14, 12.3], "1100 to 1200": [3.1, 0.201, 0.2, 0.09, 5.1], "1200 to 1300": [0.5, 0.075, 0.0, 0.03, 0.7]}}, "dielectric_response": {"method": "Perturbation theory in r²SCAN+rVV10 by our DFT code, on a shifted 2×2×2 mesh, with the ions' part from the harmonic modes at Γ. One soft mode can dominate that part in a cell, so these are medians over every cell.", "known_error": "These weren't themselves checked against measurements. In 356 oxide cells both constants were a median 2% above those of a method in VASP, whose static constant erred by about 25% against measured oxides. That one was 1.6 to 1.8 times too high for five of nine films with much La or Zr, and only 0.4 to 0.6 of the four highest measured constants, those of Nb₂O₅, SrTa₂O₆, LaLuO₃ and a bismuth borate.", "electronic_dielectric_constant": 3.15, "static_dielectric_constant": 7.51, "mean_born_charges_e": {"Al": 2.78, "N": -2.21, "O": -1.9, "Si": 3.16}}, "run_times": ["r²SCAN+rVV10 relaxation, perturbation theory with a field and Allen–Feldman sums in our DFT code, 6 runs (99 to 101 atoms): 285 to 447 s each on 16 vCPUs (AMD EPYC)."]}